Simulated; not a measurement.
{"material": "amorphous SiO₂/largely crystalline HfO₂ with an oxide layer of 50% Ga and 50% Po", "family": "dipole layers between amorphous silica and largely crystalline hafnia", "design": {"dopant": "Ga", "codopant": "Po", "share": 50}, "added_cations_1e14_per_cm2": {"Ga": 3.63, "Po": 3.63}, "method": "Learned potentials made this structure. NEP89 quenched the two films, and PET-MAD relaxed them, and then, with every mass set to 25 u, melted the middle of the stack at 5000 K, held it at 3200 K for 4.5 ps, cooled it to 1400 K in 9 ps and then to 100 K, and relaxed it. r²SCAN at 500 eV (PAW, Γ point, dipole correction) then relaxed it for up to 12 steps, towards 0.12 eV/Å. Atoms tagged 0 stayed where the potentials put them, and those tagged 2 moved as one body. The undoped stacks' and crystalline oxides' values were calculated beforehand in the DFT code, with the same PAW files. A threshold shift is the vacuum step of a blank, which is the same stack with a layer of HfO₂, less this stack's.", "check_against_measurements": "This method missed its check: for six elements, differences between mean shifts were 0.32 V off, where 0.25 was allowed and predicting no change gives 0.44. That supports a large change's direction, and not its size. The other quantities are unchecked. No measured shift was compared for Ga. No measured shift was compared for Po.", "limits": "There is no silicon channel, gate metal or fixed charge, and the layer was put at the interface by hand. The potentials have no explicit long-range electrostatics. PET-MAD's energies favour large dipoles more than r²SCAN's do, so it probably exaggerates differences between layers. The slab's free faces can set its gap. The melt's height is fixed by an assumed volume for each oxide, which the added thickness mostly repeats.", "note": "This is one small glass. Its step scatters from glass to glass by 0.6 to 1.2 V, depending on the layer, so only the mean of many is a prediction. A state's shares are as the DFT code divides it among the atoms, and another division would give other shares.", "zero_of_the_shifts": "The blank only adds HfO₂ to HfO₂, which should shift nothing, yet its vacuum step lies 0.26 ± 0.05 V from that of the stack with no layer, for an unknown cause. So the zero of these shifts is unsure by about that much, and those from the blank were mostly more negative than the measured ones.", "threshold_shift_of_all_cells_V": {"mean": -0.516, "standard_error": 0.066, "cells": 127, "mean_from_the_stack_with_no_layer": -0.252}, "r2SCAN": {"vacuum_step_hafnia_less_silica_eV": -0.841, "slab_gap_eV": 3.231, "highest_filled_state_shares": {"O": 0.95, "Si": 0.0, "Hf": 0.04, "Ga": 0.0, "Po": 0.01}, "lowest_empty_state_shares": {"O": 0.49, "Si": 0.03, "Hf": 0.05, "Ga": 0.02, "Po": 0.42}, "threshold_shift_V": 0.107, "largest_force_left_eV_per_angstrom": 0.072, "dopants": {"Ga": {"effective_coordination_number": 3.94, "oxygen_bond_angstrom": 1.851, "share_of_its_oxygens_on_Si": 0.27, "share_of_its_oxygens_on_Hf": 0.53}, "Po": {"effective_coordination_number": 3.12, "oxygen_bond_angstrom": 2.034, "share_of_its_oxygens_on_Si": 0.5, "share_of_its_oxygens_on_Hf": 0.43}}, "Si_O_Si_bridges": 43, "oxygens_on_one_Si": 10, "O_O_bonds": 0}, "structure_from_the_learned_potentials": {"cell_angstrom": [10.5, 10.5, 29.0], "elements": "O O Si O O O O O O O Si O O O Si Si O O Si Si O O Si Si O O Si O Si Si O Si Si Si Si Si O Si Si O Si O Si O O O O O Si O O O O O O Si O O O O O O O Si O O Si O O O O O O Hf Hf Hf O O O Hf O O O O O Hf O O O Hf Hf Hf O O O Hf O O O O O Hf O O O O O O O Hf O O O O Hf O Hf O O Hf Hf O O O Hf O O O O O Hf O Hf Hf Hf Hf O Hf O O O Hf O Hf O O Ga Po O O O O O O Ga Po Ga Po O Ga O Po O O O O", "tags": "1010001011010010111101101000001110001111111110101111000010000010000101112211222121112211111212222121121221212212111112122111222222211112111222211111111111111111111111", "positions_angstrom": [[8.386, 8.365, 10.143], [10.096, 2.97, 6.084], [0.816, 9.876, 11.234], [10.276, 7.886, 8.208], [8.275, 9.634, 7.564], [0.673, 5.413, 7.326], [0.072, 4.061, 10.885], [6.567, 9.819, 5.419], [1.356, 6.482, 9.782], [9.79, 10.392, 11.138], [7.968, 6.648, 6.433], [6.515, 6.339, 14.555], [10.433, 0.871, 7.629], [6.603, 4.826, 8.425], [7.883, 5.943, 13.743], [10.237, 1.318, 6.074], [6.001, 1.987, 13.117], [7.343, 0.382, 11.878], [6.454, 0.401, 13.257], [1.884, 6.99, 11.237], [8.426, 7.992, 5.577], [4.067, 1.96, 11.197], [5.153, 2.901, 11.994], [3.906, 7.888, 7.983], [3.492, 7.29, 11.512], [9.047, 0.356, 5.45], [1.273, 0.52, 8.46], [5.052, 3.951, 6.604], [8.095, 9.594, 5.951], [8.754, 8.41, 8.516], [6.026, 3.547, 10.807], [4.906, 7.506, 10.718], [3.252, 2.521, 9.875], [2.573, 0.771, 5.92], [4.541, 2.48, 7.054], [5.128, 10.182, 6.084], [1.54, 0.276, 12.368], [8.812, 1.071, 11.647], [7.694, 8.019, 11.602], [7.84, 6.508, 12.216], [6.593, 4.85, 10.037], [6.082, 8.328, 11.487], [1.503, 4.185, 11.597], [2.67, 3.942, 10.444], [1.63, 5.713, 12.198], [2.347, 10.496, 7.356], [4.017, 7.584, 15.894], [4.578, 6.407, 7.834], [9.269, 3.678, 10.068], [8.177, 4.829, 10.342], [5.633, 6.088, 10.45], [8.717, 2.212, 10.503], [7.896, 7.128, 8.002], [5.435, 1.147, 6.766], [3.135, 2.264, 6.258], [9.962, 4.317, 7.046], [8.353, 8.802, 12.878], [4.354, 2.448, 8.661], [2.32, 7.533, 7.744], [6.473, 6.124, 6.076], [8.878, 5.3, 6.323], [1.109, 0.936, 5.239], [4.379, 8.37, 9.449], [0.96, 6.769, 8.22], [9.624, 3.639, 8.493], [4.681, 8.892, 6.97], [5.628, 5.337, 7.227], [1.919, 1.788, 9.276], [3.78, 10.468, 5.16], [1.036, 8.309, 11.666], [9.443, 1.667, 13.025], [1.234, 9.91, 9.645], [5.757, 5.738, 21.829], [7.012, 2.236, 23.41], [8.543, 3.962, 18.469], [5.91, 5.778, 19.662], [8.48, 5.74, 22.016], [5.758, 2.236, 21.828], [5.72, 0.487, 23.785], [2.778, 7.531, 17.583], [5.718, 7.493, 23.785], [4.655, 4.048, 13.027], [3.959, 4.682, 15.603], [2.202, 2.29, 17.855], [0.465, 3.988, 23.777], [9.596, 7.488, 22.303], [0.941, 1.146, 15.154], [4.271, 9.049, 18.281], [7.69, 2.082, 18.253], [0.034, 5.726, 16.034], [0.686, 9.309, 19.558], [7.014, 9.235, 23.41], [9.818, 7.439, 20.077], [3.232, 2.239, 22.025], [5.76, 9.233, 21.827], [9.594, 3.988, 22.302], [0.466, 0.488, 23.778], [2.054, 5.551, 17.988], [8.482, 9.237, 22.017], [1.239, 7.253, 16.204], [4.576, 4.04, 20.192], [4.344, 7.491, 22.315], [4.512, 0.486, 20.14], [8.161, 7.486, 23.833], [2.906, 3.988, 23.837], [1.804, 7.554, 19.541], [5.718, 3.99, 23.786], [1.927, 3.973, 19.913], [8.159, 3.988, 23.829], [1.757, 9.237, 23.41], [9.85, 4.022, 20.074], [0.464, 7.488, 23.778], [7.034, 3.909, 19.858], [1.841, 9.442, 17.848], [5.561, 9.129, 19.77], [0.892, 4.061, 15.661], [0.794, 2.285, 19.66], [0.508, 5.732, 21.821], [7.422, 0.141, 14.595], [1.758, 5.736, 23.409], [7.013, 5.738, 23.41], [9.964, 5.855, 18.01], [3.444, 1.884, 14.212], [7.031, 7.79, 19.525], [9.595, 0.489, 22.304], [3.23, 9.241, 22.024], [2.906, 0.489, 23.84], [3.23, 5.74, 22.023], [0.505, 2.236, 21.823], [8.161, 0.487, 23.832], [4.346, 0.489, 22.316], [1.84, 0.532, 19.798], [8.57, 7.486, 18.366], [3.35, 0.439, 18.312], [6.025, 2.132, 19.664], [4.346, 3.991, 22.313], [7.999, 8.187, 16.47], [3.457, 4.058, 18.496], [7.484, 5.733, 18.294], [0.507, 9.233, 21.822], [8.478, 2.237, 22.016], [1.759, 2.238, 23.409], [2.904, 7.488, 23.838], [0.807, 5.77, 19.648], [8.709, 4.302, 16.368], [3.983, 0.364, 16.382], [0.941, 2.436, 16.478], [8.853, 9.036, 14.862], [9.474, 9.447, 18.344], [1.563, 3.198, 12.828], [4.648, 7.385, 20.313], [10.185, 2.447, 17.929], [4.574, 5.73, 18.212], [4.646, 2.289, 18.265], [8.562, 0.518, 18.843], [8.056, 2.882, 15.061], [0.793, 1.685, 13.375], [3.307, 10.449, 14.59], [9.841, 0.689, 20.174], [4.616, 3.181, 14.716], [9.184, 6.583, 14.571], [4.422, 6.273, 14.439], [6.176, 3.038, 15.679], [6.942, 0.182, 19.63], [5.113, 10.032, 13.5], [8.049, 4.33, 13.605]]}, "structure_after_r2SCAN": {"cell_angstrom": [10.5, 10.5, 29.0], "elements": "O O Si O O O O O O O Si O O O Si Si O O Si Si O O Si Si O O Si O Si Si O Si Si Si Si Si O Si Si O Si O Si O O O O O Si O O O O O O Si O O O O O O O Si O O Si O O O O O O Hf Hf Hf O O O Hf O O O O O Hf O O O Hf Hf Hf O O O Hf O O O O O Hf O O O O O O O Hf O O O O Hf O Hf O O Hf Hf O O O Hf O O O O O Hf O Hf Hf Hf Hf O Hf O O O Hf O Hf O O Ga Po O O O O O O Ga Po Ga Po O Ga O Po O O O O", "tags": "1010001011010010111101101000001110001111111110101111000010000010000101112211222121112211111212222121121221212212111112122111222222211112111222211111111111111111111111", "positions_angstrom": [[8.37, 8.436, 10.11], [10.096, 2.97, 6.084], [0.768, 9.874, 11.179], [10.276, 7.886, 8.208], [8.275, 9.634, 7.564], [0.673, 5.413, 7.326], [0.026, 4.173, 10.841], [6.567, 9.819, 5.419], [1.37, 6.495, 9.781], [9.772, 10.461, 11.012], [7.968, 6.648, 6.433], [6.219, 6.405, 14.357], [10.433, 0.871, 7.629], [6.603, 4.826, 8.425], [7.66, 6.048, 13.634], [10.237, 1.318, 6.074], [5.997, 2.042, 13.05], [7.295, 0.439, 11.734], [6.481, 0.462, 13.157], [1.867, 7.025, 11.231], [8.426, 7.992, 5.577], [4.034, 1.988, 11.164], [5.081, 2.946, 11.986], [3.906, 7.888, 7.983], [3.472, 7.366, 11.541], [9.047, 0.356, 5.45], [1.273, 0.52, 8.46], [5.052, 3.951, 6.604], [8.095, 9.594, 5.951], [8.754, 8.41, 8.516], [5.948, 3.646, 10.827], [4.875, 7.581, 10.706], [3.232, 2.543, 9.845], [2.573, 0.771, 5.92], [4.541, 2.48, 7.054], [5.128, 10.182, 6.084], [1.489, 0.258, 12.321], [8.766, 1.122, 11.518], [7.643, 8.139, 11.549], [7.702, 6.624, 12.116], [6.555, 4.913, 10.037], [6.038, 8.456, 11.407], [1.482, 4.229, 11.504], [2.651, 3.99, 10.351], [1.667, 5.726, 12.178], [2.347, 10.496, 7.356], [3.567, 7.684, 15.418], [4.578, 6.407, 7.834], [9.225, 3.741, 10.044], [8.137, 4.888, 10.338], [5.585, 6.16, 10.42], [8.653, 2.272, 10.397], [7.896, 7.128, 8.002], [5.435, 1.147, 6.766], [3.135, 2.264, 6.258], [9.962, 4.317, 7.046], [8.332, 8.92, 12.796], [4.354, 2.448, 8.661], [2.32, 7.533, 7.744], [6.473, 6.124, 6.076], [8.878, 5.3, 6.323], [1.109, 0.936, 5.239], [4.307, 8.411, 9.444], [0.96, 6.769, 8.22], [9.624, 3.639, 8.493], [4.681, 8.892, 6.97], [5.628, 5.337, 7.227], [1.899, 1.79, 9.28], [3.78, 10.468, 5.16], [0.971, 8.313, 11.645], [9.373, 1.754, 12.873], [1.247, 9.883, 9.616], [5.369, 6.072, 21.378], [6.624, 2.57, 22.959], [8.153, 4.296, 18.118], [5.452, 6.107, 19.227], [8.092, 6.074, 21.564], [5.37, 2.571, 21.377], [5.332, 0.821, 23.334], [2.366, 7.852, 17.147], [5.33, 7.827, 23.334], [4.515, 4.041, 13.039], [3.644, 4.592, 15.588], [1.867, 2.556, 17.461], [0.077, 4.323, 23.326], [9.208, 7.822, 21.852], [0.661, 1.212, 14.995], [3.856, 9.31, 17.85], [7.342, 2.409, 17.844], [-0.135, 5.878, 15.85], [0.293, 9.633, 19.111], [6.626, 9.569, 22.959], [9.453, 7.809, 19.656], [2.844, 2.573, 21.574], [5.372, 9.568, 21.376], [9.206, 4.322, 21.851], [0.078, 0.822, 23.326], [1.52, 5.812, 17.346], [8.094, 9.572, 21.566], [0.717, 7.697, 15.81], [4.178, 4.384, 19.684], [3.956, 7.825, 21.864], [4.131, 0.814, 19.669], [7.773, 7.821, 23.382], [2.518, 4.323, 23.386], [1.416, 7.832, 19.049], [5.33, 4.325, 23.334], [1.56, 4.329, 19.39], [7.771, 4.322, 23.378], [1.369, 9.571, 22.959], [9.489, 4.332, 19.681], [0.076, 7.822, 23.326], [6.637, 4.227, 19.464], [1.469, 9.793, 17.405], [5.175, 9.442, 19.327], [0.575, 4.197, 15.204], [0.452, 2.598, 19.263], [0.12, 6.066, 21.37], [7.466, 0.272, 14.464], [1.37, 6.07, 22.958], [6.625, 6.072, 22.959], [9.526, 6.124, 17.712], [3.319, 1.835, 13.879], [6.633, 8.099, 19.13], [9.207, 0.823, 21.853], [2.842, 9.575, 21.573], [2.518, 0.823, 23.388], [2.842, 6.074, 21.572], [0.117, 2.57, 21.372], [7.773, 0.821, 23.381], [3.958, 0.823, 21.865], [1.468, 0.833, 19.394], [8.159, 7.756, 17.989], [2.989, 0.742, 17.899], [5.651, 2.46, 19.211], [3.958, 4.325, 21.862], [7.651, 8.387, 16.101], [3.091, 4.383, 17.926], [7.03, 6.034, 17.874], [0.119, 9.568, 21.371], [8.09, 2.572, 21.565], [1.371, 2.572, 22.958], [2.516, 7.823, 23.387], [0.426, 6.07, 19.247], [8.45, 4.552, 16.052], [3.914, 0.649, 16.054], [0.58, 2.633, 16.124], [8.879, 9.129, 14.757], [9.101, 9.761, 17.853], [1.544, 3.174, 12.659], [4.244, 7.719, 19.875], [9.831, 2.736, 17.559], [4.04, 6.177, 17.799], [4.302, 2.642, 17.791], [8.189, 0.824, 18.388], [7.846, 3.045, 14.855], [0.71, 1.718, 13.237], [3.33, 10.422, 14.326], [9.466, 0.979, 19.72], [4.37, 3.068, 14.723], [8.947, 6.72, 14.442], [4.167, 6.129, 14.288], [6.001, 3.258, 15.509], [6.553, 0.488, 19.139], [5.146, 10.068, 13.389], [7.816, 4.443, 13.396]]}, "run_times": ["melt and quench of 2 cells with the learned potential PET-MAD, 64 runs (166 atoms): 2,006 to 6,921 s each on 4 vCPUs (AMD EPYC, Intel Xeon).", "r²SCAN relaxation, 128 runs (166 atoms): 451 to 1,874 s each on 16 vCPUs (AMD EPYC, Intel Xeon).", "HSE06 single point, 4 runs (166 atoms): 658 to 1,834 s each on 16 vCPUs (AMD EPYC, Intel Xeon)."]}